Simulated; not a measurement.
{"formula": "NaAlVF6", "space_group": "P-31c", "property": "orbital make-up of the electronic states", "method": {"name": "r²SCAN+U (U = 1 eV on V), with Löwdin's projections of the states", "program": "our DFT code", "known_error": "In our tests on eleven compounds of Cr to Ni, VASP's U, which acts on other orbitals than our DFT code's, gave the d states 1 to 9 points more of the valence edge, in one made the lowest empty state another band's, and moved the d states' centre up by up to 0.4 eV and the anion's p down by up to 0.6 in the five where those were compared, while another choice of orbitals often changes a share by 10 to 60% of itself."}, "notes": ["Our DFT code projects the states on free atoms' orbitals, made orthogonal by Löwdin's method, and our own script averages over energy, so counts and shares are approximate.", "A shell's centre is the mean energy of the middle 80% of its filled states, over all its element's atoms, and its marks are the means around their 10% and 90% points. Its count includes its share of the bonds, so a formally empty shell has one too.", "What a shell has below the lowest energy that is counted, as in the 2s bands of N, O and F, is left out, so its count can be short.", "Energies are from the valence-band top, and states are counted down to −12 eV. A shell may have gaps between its marks, so its centre is a mean and needn't be a level. Weight in a distant band can pull a mark far out, and the centre too.", "The U lowers the filled states of the shell that it acts on and raises the empty ones, so these figures depend on its size.", "The shares of the highest filled and the lowest empty state are means over any states that are degenerate with them. Those within 0.3 eV can differ, since a flatter band nearby can outweigh that state.", "The remaining notes are on the crystal's structure and ground state.", "In our tests on five chlorides and bromides, the gap in r²SCAN with a U was up to 1.5 eV too narrow. We have tested no fluoride, whose gap may be several eV too narrow.", "r²SCAN+U can choose the wrong magnetic order, or give one to a crystal that really has none."], "caution": "Some of these results are doubtful; see the notes after them.", "structure": {"cell": {"a": 5.201, "c": 9.402}, "sites": [["Na", "2b", 0, 0, 0], ["Al", "2c", "1/3", "2/3", 0.25], ["V", "2d", "2/3", "1/3", 0.25], ["F", "12i", 0.0393, 0.3811, 0.1426]], "relaxed_in": "r²SCAN+U (U = 1 eV on V)", "starting_structure": "a calculated one from the Alexandria database"}, "values": {"filled_shells": {"Al 3p": {"electrons_per_atom": 0.5, "centre_eV": -7.64, "lower_mark_eV": -7.9, "upper_mark_eV": -6.8}, "V 3d": {"electrons_per_atom": 3.4, "centre_eV": -0.64, "lower_mark_eV": -6.5, "upper_mark_eV": 0.0}, "F 2p": {"electrons_per_atom": 5.7, "centre_eV": -6.32, "lower_mark_eV": -7.9, "upper_mark_eV": -5.1}}, "shares_within_0.3_eV_of_the_valence_band_top_percent": {"V 3d": 92, "F 2p": 7, "the rest": 1}, "shares_within_0.3_eV_of_the_conduction_band_bottom_percent": {"V 3d": 3, "F 2p": 2, "Al 3p": 1, "the rest": 94}, "shares_of_the_highest_filled_state_percent": {"V 3d": 92, "F 2p": 7}, "shares_of_the_lowest_empty_state_percent": {"V 3d": 2, "the rest": 97}}, "ground_state": {"method": "r²SCAN+U", "program": "our DFT code", "energy_above_hull_meV_per_atom": 16, "magnetic_order": "antiferromagnetic", "kind_of_order_is_decided_in_this_method": false}, "notes_on_the_results": {"notes": ["The rest of the states lies in shells that aren't named, such as most elements' outer s, or in no orbital, as between the atoms. At the conduction-band bottom it is so large that the named shells are a poor description. Most metals' empty p shells aren't projected on, so their neighbours' counts and shares take in part of that weight.", "The remaining notes are on the crystal's structure and ground state.", "The magnetic order is undecided, since the lowest states are too close to rank with confidence.", "The gap depends on the order: in r²SCAN+U and on the same k-points, another state, with a net moment of 3.0 μB per formula unit, has a gap that is 0.14 eV narrower."]}, "run_times": {"this_property": ["Our DFT code, r²SCAN+U single point with density of states (36 atoms, 45 k-points, 396-point k-mesh for the density of states, spin-polarised): 2.7 min on 16 vCPUs (Intel Xeon)."]}}